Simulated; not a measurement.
{"formula": "LiAcSi", "space_group": "P6_3/mmc", "property": "electric field gradients and quadrupole couplings", "method": {"name": "r²SCAN", "program": "dft", "known_error": "In our tests on 74 crystals, 83 quadrupole couplings of various elements lay typically 10% from the measured ones, and within 25% four times in five, though small ones can be far off."}, "notes": ["The gradients are for atoms at rest. Vzz is the tensor's principal value of largest size. A coupling is the size of eQVzz/h, for the isotope's tabulated quadrupole moment Q (Stone, IAEA, INDC(NDS)-0833, 2021).", "We haven't compared a gradient at Ac with measurement, so the known error doesn't cover it.", "The values leave out spin–orbit coupling."], "caution": "Some of these results are doubtful; see the notes after them.", "values": {"sites": {"Li": {"Vzz_1e21_V_per_m2": 0.33, "asymmetry": 0.0, "Vzz_axis": "along c", "isotope": "7Li", "quadrupole_coupling_size_MHz": 0.321, "highest_NQR_line_MHz": 0.16}, "Ac": {"Vzz_1e21_V_per_m2": -6.08, "asymmetry": 0.0}, "Si": {"Vzz_1e21_V_per_m2": 0.88, "asymmetry": 0.0}}}, "structure": {"cell": {"a": 4.632, "c": 8.314}, "sites": [["Li", "2c", "1/3", "2/3", 0.25], ["Ac", "2a", 0, 0, 0], ["Si", "2d", "1/3", "2/3", 0.75]], "relaxed_in": "r²SCAN", "starting_structure": "a guess, made by putting other elements into another crystal's structure, and relaxing or resizing it with learned potentials"}, "ground_state": {"method": "r²SCAN", "program": "dft", "energy_above_hull_meV_per_atom": 0, "magnetic_order": "none"}, "notes_on_the_results": {"notes": ["At Ac and Si, a coarser mesh of k-points may change the gradient by up to a quarter, or by 0.04 × 10²¹ V/m² where it is small."]}, "run_times": {"this_property": ["r²SCAN single point with electric field gradients, 2 runs (6 atoms): 6 s (1,568 k-points) and 10 s (3,000 k-points) on 4 vCPUs (AMD EPYC)."]}}